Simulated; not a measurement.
{"title": "First ligand exchange, on TiN(111), with a full layer of NH in the places of the next N: HfCl₄ binds at N–H and loses Cl as HCl", "sort": "first ligand exchange", "process": "Steps of this sort occur in a precursor's half-cycle of atomic layer deposition. These molecules and this surface are one of many combinations that were calculated for comparison, and need not be a working process.", "equation": "N–H* + HfCl₄ → N–HfCl₃* + HCl", "notation": "A star marks what is bound to the surface.", "surface": "TiN(111), with a full layer of NH in the places of the next N", "molecules": ["HfCl₄, hafnium tetrachloride", "HCl, hydrogen chloride"], "series": [{"series": "on several surfaces: HfCl₄ binds at X–H and loses Cl as HCl", "what_changes": "the surface", "here": "TiN(111), with a full layer of NH in the places of the next N"}, {"series": "on TiN(111), with a full layer of NH in the places of the next N: MCl₄ binds at N–H and loses Cl as HCl", "what_changes": "the central atom M", "here": "Hf"}, {"series": "on TiN(111), with a full layer of NH in the places of the next N: HfL₄ binds at N–H and loses L as HL", "what_changes": "the ligand L", "here": "Cl"}], "method": {"slab": "The slab was cut from the bulk crystal, with 7 atomic layers, of which 4 are Ti. The lowest 3 are held at the bulk's places. A held layer of O covers its back. The cell has r²SCAN+rVV10's own lattice constants. The full, ordered layer is an idealised ending. For this record DFT relaxed all but the 48 held atoms of the slab's 120 (Ti₄₈N₄₈H₁₂O₁₂), in a periodic cell of 10.35 by 10.35 Å at 120° (0.93 nm²) that is 27.5 Å high.", "dft": "Plane-wave PAW DFT in our DFT code, with a cutoff of 540 eV (around which the plane waves fade out), a 3×3 mesh of k-points shifted from Γ by 0.5 and 0.5 of a step, Gaussian smearing of 0.2 eV and a dipole correction. Each gas is one molecule in a box, at the same cutoff. Structures were converged on r²SCAN+rVV10's own forces, to 0.03 eV/Å unless a doubt says otherwise, by our optimiser, in which a learned potential only chooses the next point. Each energy is then a single point with a search for lower electronic states, magnetic ones included. The values in rev-vdW-DF2 and RPBE are such single points on r²SCAN+rVV10's structures, and not those methods' own minima or saddles. RPBE has no dispersion term, so can put a state that dispersion binds, as it does a large adsorbed molecule, far too high.", "search": "Paths were searched with the potential PET-MAD (PET-MAD-S 1.6, learned from r²SCAN without spin), with D3(BJ) added. From 8 choices of reacting atoms it relaxed 219 poses with the bonds half made, tried to climb from 10 of them to saddles, and drove the bonds from 20 other starts, and found 15 paths, repeats included. The choices were of these sorts: at an NH bonded to three Ti, with that group's own hydrogen; at an NH bonded to three Ti, with the proton of a neighbour, an NH bonded to three Ti; at an NH bonded to three Ti, with that group's own hydrogen, from a start that also touches an NH bonded to three Ti. A second learned potential made 128 further searches for saddles and relaxed 200 poses of the adsorbed gas. 5 of the lowest paths were then tried in DFT. The record gives one that runs downhill from the gas if there is one, and otherwise the lowest, preferring those without side reactions. Each saddle has a negative curvature in DFT, and was followed down on both sides. A lower path, or another reaction altogether, may exist. Any barrier between the gas and the path's start wasn't searched for in DFT.", "zero_point_terms": "They are harmonic, from the vibrations of 14 atoms at and around the reacting bonds, with all the others held. Each is for r²SCAN+rVV10's own states, and needn't suit a method whose value is between others.", "warnings": "The optimiser's points go through the program's interface for dynamics, which can warn of a trajectory's energy whenever the search jumps to an unrelated structure. A real change of electronic state at a given structure shows against its single point, and is then listed as a doubt."}, "known_errors": ["This sort of step missed our check against measurements. Against 4 measured apparent activation energies, of silanes with silica's OH and of water with Al–CH₃, with zero-point terms added, r²SCAN+rVV10 was off by 0.27 eV on average (31% of their mean size), and too low in 2. On the same structures the error was 0.26 eV (30%) in HSE06-D3(BJ), 0.28 eV (33%) in rev-vdW-DF2, 0.48 eV (56%) in RPBE. Of 5 differences over 0.3 eV between those cases, r²SCAN+rVV10 had the right sign in 3, and was off by 0.45 eV (55%) on average. One reference was measured in supercritical CO₂, and one is our slope through two measured rates. No barrier of a metal precursor, or on a nitride, was checked. As a rough test of energies, one molecule's ligand exchanges in r²SCAN+rVV10 released this share of a whole cycle's measured heat, which includes the film's condensation: 72% for Al₂O₃.", "In 97 random steps of this kind, searched with one potential, a second search with twice the tries found a path more than 0.1 eV lower, or one with no barrier, in 16, where barriers averaged 0.9 eV. Three slower ones hadn't ended, and neither search can find a mechanism that wasn't among its routes.", "On our structures, mostly of non-metals, VASP's single points repeated 133 of r²SCAN+rVV10's barriers to 0.008 eV on average (1% of their mean size), and 159 reaction energies to 0.012 eV (1%). A finer k-mesh moved such values by under 0.01 eV on average (under 1%), and by 0.17 eV at most.", "Energies are electronic ones, extrapolated to no smearing, with no zero-point, thermal or entropy terms and no spin–orbit coupling. They hold for this slab and coverage, and the slab's size wasn't varied for this case."], "reacting_bonds": {"site_and_mechanism": "at an NH bonded to three Ti, with that group's own hydrogen, from a start that also touches an NH bonded to three Ti", "bonds_to_form": ["H102–Cl122", "Hf121–N101"], "bonds_to_break": ["N101–H102"], "pairs_that_the_search_drew_together": ["Hf121–N95"], "bonds_free_to_break_or_stay": ["Hf121–Cl122"]}, "outcome": "One saddle was found on the path. The path's largest rise is from the path's end to the products apart.", "values": [{"quantity": "barrier", "definition": "The energy of the saddle less that of the path's start.", "eV": {"r²SCAN+rVV10": 0.41, "rev-vdW-DF2": 0.37, "RPBE": 0.4}, "agreement": "The slab's 2 methods with dispersion span 0.04 eV, or 10% of r²SCAN+rVV10's value.", "zero_point_term_to_add_eV": {"r²SCAN+rVV10": -0.15}}, {"quantity": "saddle's energy from the gas", "definition": "The energy of the saddle less that of the reactants apart. It's negative where the saddle lies below the gas's level.", "eV": {"r²SCAN+rVV10": -1.14, "rev-vdW-DF2": -0.95, "RPBE": 0.8}, "agreement": "The slab's 2 methods with dispersion agree on the sign, and span 0.19 eV, or 17% of r²SCAN+rVV10's value. RPBE, without dispersion, has the opposite sign to r²SCAN+rVV10.", "zero_point_term_to_add_eV": {"r²SCAN+rVV10": -0.12}}, {"quantity": "reverse barrier", "definition": "The energy of the saddle less that of the path's end.", "eV": {"r²SCAN+rVV10": 0.5, "rev-vdW-DF2": 0.5, "RPBE": 0.79}, "agreement": "The slab's 2 methods with dispersion span 0.00 eV, or 0% of r²SCAN+rVV10's value.", "zero_point_term_to_add_eV": {"r²SCAN+rVV10": -0.05}}, {"quantity": "largest rise", "definition": "Each method's own largest rise from one state to a later one, between the reactants and the products, among the states that it calculated. In r²SCAN+rVV10 it's from the path's end to the products apart.", "eV": {"r²SCAN+rVV10": 0.44, "rev-vdW-DF2": 0.4, "RPBE": 0.8}, "agreement": "The slab's 2 methods with dispersion span 0.04 eV, or 9% of r²SCAN+rVV10's value.", "zero_point_term_to_add_eV": {"r²SCAN+rVV10": -0.03}}, {"quantity": "adsorption energy", "definition": "The energy of the path's start less that of the reactants apart. It's negative where the gas binds, before it reacts. Only places near the reacting sites were searched.", "eV": {"r²SCAN+rVV10": -1.55, "rev-vdW-DF2": -1.32, "RPBE": 0.4}, "agreement": "The slab's 2 methods with dispersion agree on the sign, and span 0.23 eV, or 15% of r²SCAN+rVV10's value. RPBE, without dispersion, has the opposite sign to r²SCAN+rVV10.", "zero_point_term_to_add_eV": {"r²SCAN+rVV10": 0.03}}, {"quantity": "reaction energy", "definition": "The energy of the products apart less that of the reactants apart. It's negative where the step releases energy. The surface after was relaxed from this path's end, and may not be in its lowest form.", "eV": {"r²SCAN+rVV10": -1.2, "rev-vdW-DF2": -1.04, "RPBE": 0.06}, "agreement": "The slab's 2 methods with dispersion agree on the sign, and span 0.16 eV, or 13% of r²SCAN+rVV10's value. RPBE, without dispersion, has the opposite sign to r²SCAN+rVV10.", "zero_point_term_to_add_eV": {"r²SCAN+rVV10": -0.1}}, {"quantity": "reaction energy before anything leaves", "definition": "The energy of the path's end less that of the reactants apart.", "eV": {"r²SCAN+rVV10": -1.64, "rev-vdW-DF2": -1.44, "RPBE": 0.01}, "agreement": "The slab's 2 methods with dispersion agree on the sign, and span 0.20 eV, or 12% of r²SCAN+rVV10's value.", "zero_point_term_to_add_eV": {"r²SCAN+rVV10": -0.07}}, {"quantity": "desorption energy of what leaves", "definition": "The energy of the products apart less that of the path's end. It includes the surface's relaxation afterwards, and no barrier to it was searched for.", "eV": {"r²SCAN+rVV10": 0.44, "rev-vdW-DF2": 0.4, "RPBE": 0.05}, "agreement": "The slab's 2 methods with dispersion agree on the sign, and span 0.04 eV, or 9% of r²SCAN+rVV10's value. RPBE, without dispersion, has the same sign as r²SCAN+rVV10.", "zero_point_term_to_add_eV": {"r²SCAN+rVV10": -0.03}}], "rate_constants": {"about": "log₁₀ of rates in s⁻¹ over one saddle at one site, by harmonic transition-state theory. Each takes its method's energies, and r²SCAN+rVV10's quantum vibrations of the atoms that the zero-point terms cover, with those under 50 cm⁻¹ raised to that. The spread is that of the methods with dispersion. It isn't the whole error, since tunnelling, other paths, anharmonic motion and the other atoms' entropy are left out. None is given where a barrier is too low for the theory, or from a molecule that the method binds by under 3kT. They haven't been checked against measurements, and aren't rates of growth or etching.", "tables": [{"of": "From the path's start over the saddle. The molecule can desorb instead, so this doesn't rank gases by how readily they react.", "rates": [{"celsius": 100, "log10_per_second": {"r²SCAN+rVV10": 9.3, "rev-vdW-DF2": 9.8, "RPBE": null}, "spread_in_decades": 0.5}, {"celsius": 200, "log10_per_second": {"r²SCAN+rVV10": 10.1, "rev-vdW-DF2": 10.5, "RPBE": null}, "spread_in_decades": 0.4}, {"celsius": 300, "log10_per_second": {"r²SCAN+rVV10": 10.6, "rev-vdW-DF2": 11.0, "RPBE": null}, "spread_in_decades": 0.4}, {"celsius": 400, "log10_per_second": {"r²SCAN+rVV10": 11.0, "rev-vdW-DF2": 11.3, "RPBE": null}, "spread_in_decades": 0.3}]}, {"of": "Backwards from the path's end over the saddle. The molecule can desorb instead, so this doesn't rank gases by how readily they react.", "rates": [{"celsius": 100, "log10_per_second": {"r²SCAN+rVV10": 5.2, "rev-vdW-DF2": 5.3, "RPBE": null}, "spread_in_decades": 0.1}, {"celsius": 200, "log10_per_second": {"r²SCAN+rVV10": 6.4, "rev-vdW-DF2": 6.5, "RPBE": null}, "spread_in_decades": 0.1}, {"celsius": 300, "log10_per_second": {"r²SCAN+rVV10": 7.2, "rev-vdW-DF2": 7.3, "RPBE": null}, "spread_in_decades": 0.1}, {"celsius": 400, "log10_per_second": {"r²SCAN+rVV10": 7.8, "rev-vdW-DF2": 7.9, "RPBE": null}, "spread_in_decades": 0.1}]}]}, "notes": ["A separate search over sites and conformers found no product of this equation alone that lies more than 0.05 eV below this path's."], "states": {"about": "All of these are r²SCAN+rVV10's, unless a key names another method. An atom's number is its place in the cell, and a bonded neighbour is any atom within about 1.3 times the sum of the covalent radii, which at a saddle can be a mere contact. Energies count from the surface before the step, with any arriving gas far away. An imaginary wavenumber is from DFT's curvature along a direction that the optimiser's model gave, so its size is a lower limit. Stiff vibrations are the harmonic ones above 1300 cm⁻¹, of the atoms around the reacting bonds alone. Where a molecule has no bound empty level, its LUMO is a state of its box. The dipole is the whole cell's, and is positive where its positive end is on top.", "in_order": [{"state": "the surface before the step", "is": "a minimum", "lengths_Å": {"N101–H102": 1.01}, "stiff_vibrations_per_cm": [3508, 3509], "bonded_neighbours_Å": {"N95": "H96 1.01, Ti78 2.03, Ti81 2.03, Ti82 2.03", "N101": "H102 1.01, Ti81 2.03, Ti84 2.03, Ti80 2.03", "H102": "N101 1.01"}, "bader_charges_e": {"N95": -1.45, "N101": -1.45, "H102": 0.35}, "work_function_eV": 2.49, "dipole_e_Å": 1.76}, {"state": "the arriving gas", "is": "a molecule of HfCl₄", "lengths_Å": {"Hf121–Cl122": 2.3}, "bonded_neighbours_Å": {"Hf121": "Cl123 2.30, Cl122 2.30, Cl124 2.30, Cl125 2.30", "Cl122": "Hf121 2.30"}, "bader_charges_e": {"Hf121": 2.39, "Cl122": -0.6}, "homo_lumo_gap_eV": {"r²SCAN+rVV10": 5.88}}, {"state": "the path's start", "is": "a minimum", "energy_eV": -1.55, "lengths_Å": {"H102–Cl122": 2.03, "Hf121–N101": 2.27, "N101–H102": 1.04, "Hf121–N95": 2.44, "Hf121–Cl122": 2.53}, "stiff_vibrations_per_cm": [3032, 3299], "bonded_neighbours_Å": {"N95": "H96 1.03, Ti82 2.04, Ti81 2.06, Ti78 2.15, Hf121 2.44", "N101": "H102 1.04, Ti81 2.06, Ti84 2.06, Ti80 2.16, Hf121 2.27", "H102": "N101 1.04", "Hf121": "N101 2.27, N103 2.44, N95 2.44, Cl125 2.46, Cl123 2.49, Cl124 2.49, Cl122 2.53", "Cl122": "Hf121 2.53"}, "bader_charges_e": {"N95": -1.57, "N101": -1.62, "H102": 0.43, "Hf121": 2.49, "Cl122": -0.66, "sum over the atoms from the gas": -0.17}, "work_function_eV": 5.89, "dipole_e_Å": 0.01, "other_bonds_since_the_reactants": "N103–Hf121 formed"}, {"state": "the saddle", "is": "a saddle", "energy_eV": -1.14, "lengths_Å": {"H102–Cl122": 1.49, "Hf121–N101": 2.2, "N101–H102": 1.45, "Hf121–N95": 2.28, "Hf121–Cl122": 3.41}, "angles_deg": {"N101–H102–Cl122": 176, "Hf121–Cl122–H102": 42, "H102–N101–Hf121": 84, "Cl122–Hf121–N101": 58}, "imaginary_wavenumber_per_cm": 622, "stiff_vibrations_per_cm": [3364], "bonded_neighbours_Å": {"N95": "H96 1.03, Ti82 2.07, Ti81 2.08, Ti78 2.16, Hf121 2.28", "N101": "Ti81 2.07, Ti84 2.07, Ti80 2.10, Hf121 2.20", "H102": "Cl122 1.49", "Hf121": "N101 2.20, N103 2.28, N95 2.28, Cl124 2.41, Cl123 2.41, Cl125 2.46", "Cl122": "H102 1.49"}, "bader_charges_e": {"N95": -1.58, "N101": -1.63, "H102": 0.4, "Hf121": 2.49, "Cl122": -0.53}, "work_function_eV": 5.67, "dipole_e_Å": 0.13, "other_bonds_since_the_reactants": "N103–Hf121 formed"}, {"state": "the path's end", "is": "a minimum", "energy_eV": -1.64, "lengths_Å": {"H102–Cl122": 1.29, "Hf121–N101": 2.11, "N101–H102": 3.63, "Hf121–N95": 2.27, "Hf121–Cl122": 4.66}, "stiff_vibrations_per_cm": [2819, 3388], "bonded_neighbours_Å": {"N95": "H96 1.03, Ti81 2.08, Ti82 2.10, Ti78 2.17, Hf121 2.27", "N101": "Ti80 1.98, Ti81 2.02, Ti84 2.02, Hf121 2.11", "H102": "Cl122 1.29", "Hf121": "N101 2.11, N95 2.27, N103 2.27, Cl123 2.43, Cl124 2.43, Cl125 2.47", "Cl122": "H102 1.29"}, "bader_charges_e": {"N95": -1.58, "N101": -1.6, "H102": 0.33, "Hf121": 2.48, "Cl122": -0.33}, "work_function_eV": 5.28, "dipole_e_Å": 0.33, "other_bonds_since_the_reactants": "N103–Hf121 formed"}, {"state": "the surface after the step", "is": "a minimum", "lengths_Å": {"Hf121–N101": 2.11, "Hf121–N95": 2.29}, "stiff_vibrations_per_cm": [3391], "bonded_neighbours_Å": {"N95": "H96 1.02, Ti81 2.08, Ti82 2.10, Ti78 2.17, Hf121 2.29", "N101": "Ti80 1.98, Ti81 2.02, Ti84 2.03, Hf121 2.11", "Hf121": "N101 2.11, N95 2.29, N103 2.29, Cl123 2.41, Cl124 2.41, Cl125 2.47"}, "bader_charges_e": {"N95": -1.58, "N101": -1.6, "Hf121": 2.48}, "work_function_eV": 5.25, "dipole_e_Å": 0.34, "other_bonds_since_the_reactants": "N103–Hf121 formed"}, {"state": "the leaving gas", "is": "a molecule of HCl", "lengths_Å": {"H102–Cl122": 1.28}, "stiff_vibrations_per_cm": [2975], "bonded_neighbours_Å": {"H102": "Cl122 1.28", "Cl122": "H102 1.28"}, "bader_charges_e": {"H102": 0.29, "Cl122": -0.29}, "homo_lumo_gap_eV": {"r²SCAN+rVV10": 7.77}}]}, "structures": {"about": "Positions in Å of the reacting groups and the atoms that hold them, with the vacuum along +z. The slab is periodic in its plane, so two bonded atoms may be printed a cell apart. The minima and saddles are r²SCAN+rVV10's.", "the path's start": "Ti78 0.86 4.48 14.26; Ti80 6.04 1.48 14.23; Ti81 3.44 2.97 14.26; Ti82 3.44 5.98 14.28; Ti84 6.06 4.48 14.26; N95 2.66 4.48 15.42; H96 2.07 4.43 16.26; N101 5.14 3.04 15.41; H102 5.49 2.45 16.19; N103 5.14 5.91 15.42; Hf121 4.40 4.33 17.13; Cl122 5.54 2.36 18.22; Cl123 2.45 3.14 18.11; Cl124 6.41 5.43 18.11; Cl125 3.27 6.28 18.12", "the saddle": "Ti78 0.86 4.48 14.24; Ti80 6.02 1.52 14.29; Ti81 3.46 2.96 14.29; Ti82 3.43 6.00 14.25; Ti84 6.05 4.45 14.29; N95 2.65 4.49 15.44; H96 2.01 4.48 16.25; N101 5.16 3.02 15.48; H102 5.59 2.27 16.65; N103 5.13 5.92 15.44; Hf121 4.34 4.43 16.97; Cl122 5.98 1.59 17.91; Cl123 2.89 2.95 18.21; Cl124 6.35 4.95 18.21; Cl125 3.25 6.31 18.11", "the path's end": "Ti78 0.86 4.47 14.25; Ti80 6.00 1.55 14.36; Ti81 3.45 2.96 14.26; Ti82 3.44 5.99 14.26; Ti84 6.06 4.47 14.26; N95 2.66 4.46 15.47; H96 2.03 4.55 16.27; N101 5.14 3.04 15.36; H102 5.96 1.65 18.61; N103 5.16 5.90 15.47; Hf121 4.42 4.30 16.89; Cl122 6.60 0.53 18.54; Cl123 3.38 2.56 18.23; Cl124 6.44 4.32 18.23; Cl125 3.37 6.12 18.19"}, "run_times": ["search for the step's paths with the learned potential PET-MAD and D3(BJ) (125 atoms): 2,975 s on 16 vCPUs (Intel Xeon).", "first guesses at the step's saddles with the learned potential PET-MAD and D3(BJ) (125 atoms): 158 s on 16 vCPUs (Intel Xeon).", "searches for saddles and their ends with a learned potential, and not DFT, 3 runs (125 atoms): 9 to 237 s each on one shared H100.", "turning groups about their bonds, with no energies: 3 s on 4 vCPUs (AMD EPYC).", "relaxations with a learned potential, and not DFT, 2 runs (123 to 125 atoms): 19 to 44 s each on one shared H100.", "checks of the proposed structures with the learned potential PET-MAD and D3(BJ), 2 runs (125 atoms): 26 to 162 s each on 8 vCPUs (AMD EPYC, Intel Xeon).", "r²SCAN+rVV10 relaxation in our DFT code, with the learned potential PET-MAD choosing the steps, 6 runs (120 to 125 atoms): 115 to 276 s each on 16 vCPUs (AMD EPYC, Intel Xeon).", "r²SCAN+rVV10 single point in our DFT code, with a search for lower electronic states, 9 runs (120 to 125 atoms): 558 to 1,526 s each on 16 vCPUs (AMD EPYC).", "r²SCAN+rVV10 relaxation of a molecule in our DFT code, with the learned potential PET-MAD choosing the steps, 2 runs (2 to 5 atoms): 17 to 20 s each on 8 vCPUs (AMD EPYC).", "r²SCAN+rVV10 single point of a molecule in our DFT code, with a search for lower electronic states, 2 runs (2 to 5 atoms): 26 to 31 s each on 8 vCPUs (AMD EPYC).", "r²SCAN+rVV10 search for saddles and their ends in our DFT code, with the learned potential PET-MAD choosing the steps (125 atoms): 3,297 s on 16 vCPUs (AMD EPYC).", "search for the lowest product with the learned potential PET-MAD and D3(BJ) (125 atoms): 474 s on 16 vCPUs (AMD EPYC).", "rev-vdW-DF2 single point of a molecule in our DFT code, with a search for lower electronic states, 2 runs (2 to 5 atoms): 19 to 22 s each on 8 vCPUs (AMD EPYC).", "RPBE single point of a molecule in our DFT code, with a search for lower electronic states, 2 runs (2 to 5 atoms): 8 to 11 s each on 8 vCPUs (AMD EPYC).", "rev-vdW-DF2 single point in our DFT code, with a search for lower electronic states (120 atoms): 443 s on 16 vCPUs (AMD EPYC).", "RPBE single point in our DFT code, with a search for lower electronic states (120 atoms): 341 s on 16 vCPUs (AMD EPYC).", "rev-vdW-DF2 single points on 4 structures in our DFT code, with a search for lower electronic states (125 atoms): 2,043 s on 16 vCPUs (AMD EPYC).", "RPBE single points on 4 structures in our DFT code, with a search for lower electronic states (125 atoms): 1,869 s on 16 vCPUs (AMD EPYC).", "r²SCAN+rVV10 force constants by finite differences in our DFT code, 5 runs (120 to 125 atoms): 1,998 to 4,348 s each on 16 vCPUs (AMD EPYC).", "r²SCAN+rVV10 force constants by finite differences in our DFT code, 2 runs (2 to 5 atoms): 39 to 82 s each on 8 vCPUs (AMD EPYC)."]}